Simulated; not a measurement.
{"formula": "InP", "space_group": "F-43m", "property": "the band gap as a Kohn–Sham gap plus an explicit derivative discontinuity", "method": {"name": "the GLLB-SC potential, starting from the crystal as relaxed in r²SCAN+rVV10", "program": "GPAW 26.7.0", "run_in": "GLLB-SC", "in_general": "Kuisma and colleagues' potential (2010) models exact exchange, and jumps when an electron is added. It runs self-consistently on the ground state's structure, in any antiferromagnetic order, without spin–orbit coupling. Against measured gaps (Tran and Blaha's list, 2017), at measured cells, ours err by 0.35 eV without bias for 29 common s–p semiconductors. They average 0.8 eV too high for 19 wide-gap insulators, and 0.9 too low for four copper(I) compounds. GPAW gives the levels and the discontinuity, and our own scripts find the band edges. Any check in JDFTx uses pseudopotentials from an atomic solver of our own, since it can't read GPAW's files."}, "values": {"band_gap_in_GLLB-SC_in_eV": 1.44, "excess_of_the_least_direct_gap_over_the_band_gap_in_GLLB-SC_in_eV": 0}, "structure": {"cell": {"a": 5.886}, "sites": [["In", "4a", 0, 0, 0], ["P", "4c", 0.25, 0.25, 0.25]], "relaxed_in": "r²SCAN+rVV10", "starting_structure": "a measured one from the Crystallography Open Database"}, "notes_on_the_results": {"notes": ["Band gap in GLLB-SC, by GPAW, on the structure that r²SCAN+rVV10 gave: 1.44 eV, direct, at Γ.", "The Kohn–Sham levels lie 1.02 eV apart, and the derivative discontinuity raises the empty ones by 0.42 eV.", "Band gap in r²SCAN+rVV10 itself, by our DFT code in the ground state: 1.06 eV, direct, at Γ."]}, "run_times": {"this_calculation": ["GPAW, GLLB-SC ground state and band-edge search (2 atoms, 6×6×6 k-mesh): 12 s on 16 vCPUs (AMD EPYC)."]}}